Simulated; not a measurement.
{"material": "amorphous La₅₂Al₃₁Zr₁₇ oxide", "family": "amorphous high-κ oxides", "design": {"base": "La", "second": "Al", "second_percent": 31, "third": "Zr", "third_percent": 17, "fourth": null, "fourth_percent": 0, "nitrogen": 0}, "nominal_atomic_percent": {"Al": 11.99, "La": 20.12, "O": 61.32, "Zr": 6.58}, "method": "The learned potential PET-MAD-S 1.6 cooled 6 melts of about 100 atoms (starting temperature 3500 to 4200 K) at 78 to 92 K/ps, with its pressure corrected to DFT's, to 45% of their starting temperature, and then to 300 K in a few ps. r²SCAN+rVV10 then relaxed each glass's atoms and volume at 0 K. Springs kept the hot anions from pairing. So fast a quench leaves more disorder than a real glass has, and the composition may really crystallise or unmix. VASP then calculated the cells in r²SCAN+rVV10 at one k-point, without spin. A cell counts as relaxed if no force is over 0.15 eV/Å. A learned potential proposes how the ions follow a strain or a field, and directions in which it slides are pinned. That can leave one cell's modulus a fifth too high. The moduli are Voigt's averages, an upper bound. Neighbours are counted within 1.32 times the cation's usual distance to its three nearest anions, and their means are over the cations. The mean bond length averages each kind of bond's median. The formation energy is from the elements' crystals and molecules, whose runs had their own cutoff and k-meshes, with no correction. The electrons' responses are plain r²SCAN's. The spectrum is of independent electrons on a finer mesh, with the empty bands raised by HSE06's shift. Tauc's line is fitted where α is 30,000 to 200,000 per cm, and no gap is given where it ends well below the cells' lowest transitions. The index is at 633 nm, from ε∞ in a finite field, with that spectrum's dispersion.", "check_against_measurements": {"summary": "Against measurements on dense films and bulk glasses of oxides and oxynitrides, this method's mean error, and its root-mean-square error in a change, were: density 1% low and 5% (45 cases); Young's modulus 18% low and 21% (29 cases); index 1% high and 3% (34 cases); dielectric constant κ 3% low and 37% (76 cases); Tauc gap 13% low and 23% (31 cases, and 1 with no value). Over amorphous materials of all sorts, they were 1% high and 2% for 50 bond lengths, and 1% high and 13% for 53 coordination numbers. No formation energy or thermal conductivity was compared.", "properties": {"density": {"bar": "met", "least_change_taken_as_resolved": "12%"}, "Young's modulus": {"bar": "missed, with an error in a change of 21% (23% among films), against a bar of 11% and 64% for predicting no change", "least_change_taken_as_resolved": "26%"}, "refractive index": {"bar": "missed, with an error in a change of 4.1% among films, against a bar of 3.5% and 19% for predicting no change", "least_change_taken_as_resolved": "7%"}, "dielectric constant κ": {"bar": "missed, with an error in a change of 37% (45% among films), against a bar of 15% and 90% for predicting no change", "least_change_taken_as_resolved": "57%"}, "Tauc gap": {"bar": "missed, with an error in a change of 23%, against a bar of 9% and 39% for predicting no change", "least_change_taken_as_resolved": "26%"}, "mean bond length": {"bar": "missed, with an error in a change of 2.7% among films, against a bar of 2% and 22% for predicting no change", "least_change_taken_as_resolved": "4%"}, "mean coordination number": {"bar": "missed, with an error in a change of 13% (15% among films), against a bar of 10% and 69% for predicting no change", "least_change_taken_as_resolved": "17%"}}}, "known_limit": "In the comparison with measurements, five of nine films with much La or Zr had a calculated κ of 1.6 to 1.8 times the measured one, though two of LaLuO₃ had a third too little. So a rise in κ that comes from adding either may not be real.", "density_g_per_cm3": {"mean": 5.299, "standard_error": 0.03, "cells": 6}, "youngs_modulus_gpa": {"mean": 91.589, "standard_error": 3.741, "cells": 6}, "refractive_index": {"mean": 1.971, "standard_error": 0.008, "cells": 4}, "static_dielectric_constant": {"mean": 19.982, "standard_error": 0.271, "cells": 4}, "tauc_gap_ev": {"mean": 5.484, "standard_error": 0.022, "cells": 4}, "mean_coordination": {"mean": 5.784, "standard_error": 0.025, "cells": 6}, "mean_bond_length_angstrom": {"mean": 2.258, "standard_error": 0.005, "cells": 6}, "formation_energy_ev_per_atom": {"mean": -3.578, "standard_error": 0.007, "cells": 6}, "reuss_lower_bound_on_youngs_modulus_gpa": 78.643, "neighbours": {"Al": {"O": {"number": 4.097, "median_distance_angstrom": 1.766}}, "La": {"O": {"number": 6.758, "median_distance_angstrom": 2.479}}, "O": {"Al": {"number": 0.806, "median_distance_angstrom": 1.766}, "La": {"number": 2.216, "median_distance_angstrom": 2.479}, "Zr": {"number": 0.628, "median_distance_angstrom": 2.107}}, "Zr": {"O": {"number": 5.897, "median_distance_angstrom": 2.107}}}, "spectrum": {"note": "Near and below the gap it includes the defect states that so fast a quench leaves.", "photon_energy_ev": [4.5, 5.0, 5.5, 6.0, 6.5, 7.0, 7.5, 8.0, 8.5], "epsilon_2": [0.0, 0.0, 0.032, 0.423, 1.498, 3.152, 4.105, 4.25, 4.212]}, "notes_on_the_results": {"remarks": ["HSE06's highest filled and lowest empty levels at Γ, which may be a defect's, lie 5.29, 5.28, 5.33, 5.35 eV apart in the cells. It puts the six levels on each side of the gap 1.16 eV further apart, on average, than r²SCAN does.", "Tauc's line is fitted to the cells' mean r²SCAN spectrum of independent electrons, raised by that much, where α is 30,000 to 200,000 cm⁻¹. α first reaches 10,000 cm⁻¹ at 5.65 eV and 100,000 cm⁻¹ at 6.25 eV.", "The cells' own indices are 1.987, 1.968, 1.951, 1.977, and those cells' mean density is 5.304 g/cm³."]}, "run_times": ["melt and quench on the learned potential PET-MAD-S 1.6 (with VASP's single points, to correct its pressure), 6 runs (98 to 101 atoms): 4,373 to 7,517 s each on 4 vCPUs (AMD EPYC, Intel Xeon).", "r²SCAN+rVV10 relaxation in VASP, 6 runs (98 to 101 atoms): 474 to 1,672 s each on 16 vCPUs (AMD EPYC, Intel Xeon).", "r²SCAN response to a field in VASP, 4 runs (98 to 101 atoms): 1,759 to 3,424 s each on 16 vCPUs (AMD EPYC, Intel Xeon).", "r²SCAN+rVV10 force constants in VASP, 4 runs (98 to 101 atoms): 1,058 to 2,016 s each on 16 vCPUs (AMD EPYC, Intel Xeon).", "r²SCAN+rVV10 elastic constants in VASP, 6 runs (98 to 101 atoms): 1,253 to 2,969 s each on 16 vCPUs (AMD EPYC, Intel Xeon).", "HSE06 levels in VASP, 4 runs (98 to 101 atoms): 357 to 485 s each on 16 vCPUs (AMD EPYC, Intel Xeon).", "r²SCAN optical spectrum in VASP, 4 runs (98 to 101 atoms): 1,193 to 2,087 s each on 16 vCPUs (AMD EPYC, Intel Xeon)."]}